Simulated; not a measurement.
{"material": "amorphous As₃₁Ge₁₃Se₅₆", "nominal_atomic_percent": {"As": 31.0, "Ge": 13.0, "Se": 56.0}, "how_its_cells_were_made": "A learned potential (a NEP) cooled 6 melts of about 100 atoms (starting temperature 1200 K) at 0.7 K/ps, under 0.3 GPa, and another, PET-MAD, annealed them. VASP, in r²SCAN+rVV10 without spin, then relaxed each glass's atoms and volume at 0 K. The melts were cooled under a load, which was chosen to bring six trial glasses near their measured densities. So fast a quench leaves more disorder than a real glass has, and the composition may really crystallise or unmix.", "cell": "Number 1 of 6. One cell's values scatter about the glass's.", "atoms_in_the_cell": {"As": 30, "Ge": 13, "Se": 55}, "structure": {"method": "A learned potential's quench, last relaxed in r²SCAN+rVV10 by our DFT code.", "cubic_cell_side_angstrom": 14.22, "positions_angstrom": {"As": [[4.82, 4.03, 9.55], [2.13, 13.12, 2.36], [4.75, 10.52, 8.2], [12.35, 4.4, 9.64], [4.91, 7.55, 2.06], [3.85, 7.42, 6.73], [3.51, 11.63, 0.94], [2.08, 0.96, 0.97], [8.88, 11.76, 8.7], [11.94, 13.19, 12.67], [13.25, 3.92, 4.22], [5.84, 12.14, 1.85], [11.53, 5.72, 7.71], [1.19, 5.46, 9.5], [2.03, 1.93, 8.19], [3.15, 12.62, 11.08], [8.13, 1.84, 5.11], [13.93, 6.81, 2.24], [7.62, 7.35, 4.17], [2.81, 4.26, 8.0], [8.09, 1.09, 1.72], [11.32, 10.86, 6.89], [5.95, 8.82, 6.86], [1.72, 5.6, 12.77], [13.01, 5.18, 0.55], [10.61, 7.73, 10.67], [0.77, 13.65, 6.05], [13.21, 14.18, 7.71], [8.05, 13.92, 3.8], [1.27, 12.36, 12.72]], "Ge": [[0.5, 10.19, 1.03], [6.58, 5.41, 6.8], [9.09, 11.17, 13.55], [10.51, 1.92, 11.25], [12.85, 7.73, 7.92], [6.53, 11.13, 11.12], [3.8, 5.66, 14.04], [8.48, 9.84, 2.08], [11.08, 14.19, 6.39], [3.97, 2.46, 12.48], [2.05, 2.28, 4.44], [2.17, 10.38, 6.11], [10.53, 2.9, 14.16]], "Se": [[13.77, 3.36, 1.87], [3.44, 1.5, 6.19], [2.73, 6.7, 10.87], [10.5, 1.09, 1.45], [11.16, 10.89, 12.45], [0.14, 0.81, 4.15], [6.47, 12.29, 8.88], [11.78, 5.82, 11.48], [7.77, 9.3, 10.72], [8.94, 10.3, 6.82], [13.82, 13.0, 11.14], [6.36, 7.07, 8.5], [12.29, 8.9, 5.9], [8.72, 2.69, 12.62], [6.44, 3.32, 7.88], [5.63, 13.79, 3.59], [12.38, 9.1, 9.76], [4.76, 1.73, 10.36], [1.73, 9.98, 8.49], [0.85, 9.99, 12.9], [2.42, 8.32, 4.98], [4.24, 10.57, 11.57], [8.18, 9.05, 14.07], [9.58, 11.9, 1.56], [7.09, 6.43, 2.02], [9.05, 14.04, 7.64], [9.67, 6.78, 8.69], [2.13, 12.33, 8.89], [12.49, 6.18, 4.06], [10.59, 13.84, 10.79], [11.3, 12.28, 4.93], [14.13, 12.42, 1.61], [3.39, 5.65, 2.13], [3.99, 0.46, 13.79], [9.71, 8.45, 3.57], [8.55, 5.49, 5.47], [2.54, 9.78, 2.19], [10.64, 5.06, 0.94], [0.28, 11.47, 5.21], [1.72, 3.25, 12.28], [4.28, 11.5, 6.04], [12.84, 8.87, 1.67], [6.42, 10.25, 3.23], [3.43, 2.24, 2.52], [7.82, 3.09, 3.08], [7.46, 12.7, 12.64], [4.84, 7.76, 13.85], [4.83, 5.81, 5.22], [10.44, 2.98, 9.16], [1.27, 4.46, 4.96], [13.95, 2.27, 7.46], [10.59, 1.88, 5.08], [5.43, 4.11, 13.29], [12.36, 2.45, 12.67], [0.9, 7.02, 7.67]]}}, "density": {"method": "The volume that VASP's r²SCAN+rVV10 gave after the learned potential's quench.", "known_error": "It was about 4% under the measured density in 32 chalcogenide glasses and films.", "g_per_cm3": 4.35}, "thermal_conductivity": {"method": "Calculated by the harmonic theory of Allen and Feldman, in r²SCAN+rVV10 without spin, by our plane-wave PAW DFT code. That relaxed the cell's atoms again at its volume, to 0.003 eV/Å, and found its force constants by perturbation theory, at 300 eV and Γ. They were interpolated to 4×4×4 wavevectors, with the long-ranged forces of the Born charges. A mode's diffusivity sums its couplings to the others by the heat flux, and we gave that sum's delta function a Gaussian's standard deviation of 0.42 meV, which is four spacings of the lower half of the modes. The modes have Bose–Einstein statistics, and the structure is frozen at every temperature. Anharmonicity, the long free paths of sound waves, any electrons' heat and a film's interfaces are left out.", "known_error": "It usually reads low, and it failed its check on changes. For about 35 chalcogenide glasses and films at room temperature, it gave a median of about 0.75 of the measured value, and 0.6 to 1.15 for eight in ten. Most bulk selenides read about 0.7, as did Ge₂Sb₂Te₅, the best-measured film, while one laboratory's films and two Te-rich glasses mostly read high. It followed the changes among bulk Ge–Ga–Se glasses, but among like tellurides it did worse than assuming none. Other temperatures are unchecked, and many such glasses soften or crystallise below 600 K.", "at_300_k_w_per_m_k": 0.155, "along_x_y_and_z_at_300_k_w_per_m_k": [0.141, 0.159, 0.164], "by_temperature_w_per_m_k": {"100 K": 0.137, "150 K": 0.147, "200 K": 0.151, "250 K": 0.154, "300 K": 0.155, "400 K": 0.156, "500 K": 0.157, "600 K": 0.157}}, "dielectric_response": {"method": "Perturbation theory in r²SCAN+rVV10 by our DFT code, on one shifted k-point, with the ions' part from the harmonic modes at Γ. One soft mode can dominate that part in a cell.", "known_error": "These weren't checked against measurements, and defect levels in a quenched cell's gap can inflate them. In 99 chalcogenide cells the electronic constant was a median 6% above that of a method in VASP, and the static one 9%.", "electronic_dielectric_constant": 7.43, "static_dielectric_constant": 10.1, "mean_born_charges_e": {"As": 1.15, "Ge": 2.4, "Se": -1.19}}, "run_times": ["r²SCAN+rVV10 relaxation, perturbation theory with a field and Allen–Feldman sums in our DFT code (98 atoms): 1,103 s on 16 vCPUs (AMD EPYC)."]}